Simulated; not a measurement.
{"material": "amorphous La₀.₉Ti₀.₁O₁.₅₅ on SiGe", "family": "amorphous insulators on silicon, germanium and other cubic channels", "design": {"channel": "SiGe", "host": "La", "guest": "Ti", "share": 0.1, "nitrogen": 0}, "what": "one cell of amorphous La₀.₉Ti₀.₁O₁.₅₅", "formula": "La32Ti4O56", "method": "Quenched from the melt with the learned potential PET-MAD, which also gave the vibrations, and relaxed with its cell in r²SCAN (our DFT code). The gap with vibrations is from one snapshot, so its difference from the gap at rest is noisy. A gap is at Γ. It passes over one filled level for every 20 anions, and up to as many empty ones that are spread over fewer than ten atoms. The optical permittivity is from r²SCAN in VASP.", "check_against_measurements": {"summary": "This method failed its check, against internal photoemission from one group on 12 channels and photoemission from seven groups on silicon. Between channels, a change in the insulator's conduction edge over the channel's valence edge was 0.68 eV off (root mean square), where 0.5 was allowed and predicting no change gives 0.70. A change of insulator was 0.69 eV off for electrons, against 0.64, and 0.87 for holes, against 0.92. Without silica, both were about twice as far off as predicting no change. Against internal photoemission, the conduction edges of insulators other than silica lay 0.5 eV too low on silicon, on average, and 0.5 eV too high on germanium. Barriers for holes were 0.7 eV too high on average, and Al₂O₃'s and HfO₂'s on silicon 0.9 to 2.3 eV too high. Nine of the alloy channels weren't compared, SiGe among them. The channel's gap, which the barrier for electrons subtracts, is unchecked, as are the density, the permittivity and the bonds.", "properties": {}}, "caveats": ["By our own rule, a cell is partly crystallised if its cations' strongest Bragg peak is over half a perfect crystal's. Glassy ones have 0.15 to 0.4 of it, and some lie between.", "The hybrid's gaps of these glasses can miss those of real films by about 2 eV either way. Silica's is 9.9 eV against a measured 8.9 (Afanas'ev and Stesmans, 2000)."], "quench_ps": 13.8, "partly_crystallised": true, "density_g_cm3": 6.123, "optical_permittivity_zz": 4.343, "gap_ev": {"r2scan": 3.768, "hse06": 4.782, "dielectric_dependent_pbe0": 5.353, "dielectric_dependent_pbe0_with_vibrations": 4.717}, "cations": {"La": {"anions_around": 6.75, "median_bond_angstrom": 2.485}, "Ti": {"anions_around": 5.25, "median_bond_angstrom": 1.921}}, "largest_force_left_ev_angstrom": 0.061, "structure_from_learned_potential": {"lattice_angstrom": [[11.393, 0.0, 0.0], [0.0, 11.393, 0.0], [0.0, 0.0, 11.393]], "sites_fractional": [["O", 0.8306, 0.6635, 0.5716], ["La", 0.1018, 0.3427, 0.47], ["O", 0.0122, 0.5283, 0.4032], ["O", 0.698, 0.966, 0.2365], ["La", 0.3419, 0.8184, 0.3483], ["Ti", 0.8249, 0.1814, 0.9103], ["O", 0.6849, 0.1579, 0.9994], ["O", 0.9089, 0.83, 0.8504], ["La", 0.0885, 0.9452, 0.132], ["Ti", 0.3234, 0.8129, 0.0117], ["La", 0.5902, 0.6622, 0.5538], ["La", 0.6047, 0.9864, 0.4417], ["O", 0.6384, 0.5416, 0.7324], ["O", 0.4308, 0.1545, 0.0789], ["La", 0.8286, 0.497, 0.0571], ["La", 0.295, 0.1328, 0.9358], ["O", 0.2089, 0.3312, 0.951], ["La", 0.2974, 0.8332, 0.7165], ["O", 0.8009, 0.9275, 0.467], ["O", 0.6052, 0.1319, 0.5994], ["O", 0.7787, 0.0443, 0.7915], ["O", 0.3656, 0.311, 0.397], ["La", 0.0746, 0.9785, 0.4451], ["O", 0.9095, 0.5421, 0.8734], ["O", 0.4412, 0.4461, 0.2046], ["La", 0.3353, 0.1693, 0.6024], ["La", 0.5609, 0.3411, 0.7946], ["O", 0.6782, 0.8658, 0.9631], ["O", 0.1967, 0.4142, 0.2556], ["Ti", 0.8369, 0.8909, 0.9763], ["O", 0.2759, 0.6812, 0.8824], ["La", 0.5727, 0.6094, 0.2224], ["La", 0.3029, 0.5201, 0.0356], ["O", 0.7374, 0.3619, 0.202], ["La", 0.0738, 0.3022, 0.1251], ["O", 0.2008, 0.3139, 0.6657], ["O", 0.4359, 0.8721, 0.8902], ["La", 0.54, 0.6615, 0.8813], ["O", 0.2283, 0.81, 0.5147], ["O", 0.4273, 0.476, 0.8792], ["O", 0.0932, 0.7995, 0.7156], ["O", 0.0275, 0.7775, 0.358], ["La", 0.0496, 0.9995, 0.8005], ["La", 0.3247, 0.1318, 0.2803], ["O", 0.4052, 0.0171, 0.4374], ["O", 0.1057, 0.5485, 0.7191], ["O", 0.0658, 0.5185, 0.063], ["O", 0.3118, 0.6211, 0.2829], ["O", 0.5661, 0.1737, 0.2807], ["La", 0.8298, 0.1748, 0.6222], ["O", 0.3802, 0.9047, 0.1344], ["La", 0.3132, 0.498, 0.6884], ["La", 0.5656, 0.3054, 0.1155], ["O", 0.9336, 0.3552, 0.5959], ["O", 0.9661, 0.2995, 0.2982], ["O", 0.9655, 0.0159, 0.6185], ["O", 0.203, 0.9241, 0.9442], ["O", 0.9, 0.2927, 0.0061], ["O", 0.1889, 0.7457, 0.0936], ["La", 0.566, 0.3031, 0.4513], ["La", 0.5837, 0.0085, 0.7812], ["O", 0.9702, 0.1844, 0.8052], ["O", 0.79, 0.6109, 0.2357], ["La", 0.8318, 0.5033, 0.7], ["La", 0.0807, 0.668, 0.5419], ["La", 0.8098, 0.1581, 0.2528], ["La", 0.0651, 0.6843, 0.8909], ["O", 0.5521, 0.7712, 0.3738], ["La", 0.8285, 0.8547, 0.6498], ["O", 0.4272, 0.6723, 0.6713], ["O", 0.1788, 0.1322, 0.1161], ["O", 0.7646, 0.2417, 0.434], ["La", 0.5637, 0.9887, 0.0943], ["O", 0.6155, 0.5043, 0.4151], ["O", 0.2526, 0.5082, 0.4832], ["La", 0.8342, 0.8197, 0.2956], ["O", 0.4521, 0.1669, 0.807], ["O", 0.62, 0.862, 0.6384], ["O", 0.7639, 0.2945, 0.7967], ["O", 0.9101, 0.0364, 0.9944], ["O", 0.2083, 0.9594, 0.2928], ["La", 0.0968, 0.6215, 0.2372], ["O", 0.9537, 0.0113, 0.2757], ["O", 0.2432, 0.0382, 0.7254], ["La", 0.8276, 0.449, 0.3738], ["O", 0.1807, 0.1547, 0.4501], ["O", 0.912, 0.8063, 0.0896], ["Ti", 0.322, 0.4616, 0.3366], ["O", 0.4366, 0.6831, 0.0589], ["O", 0.4583, 0.3569, 0.6279], ["La", 0.061, 0.3614, 0.8116], ["O", 0.6349, 0.5294, 0.0265]]}, "structure_after_r2scan": {"lattice_angstrom": [[11.884, 0.157, -0.131], [0.157, 11.298, -0.773], [-0.131, -0.773, 11.23]], "sites_fractional": [["O", 0.7963, 0.6355, 0.5529], ["La", 0.0958, 0.3438, 0.466], ["O", 0.0198, 0.5305, 0.4054], ["O", 0.6437, 0.8646, 0.25], ["La", 0.3256, 0.789, 0.3059], ["Ti", 0.8156, 0.2115, 0.9107], ["O", 0.6573, 0.2013, 0.9439], ["O", 0.9052, 0.834, 0.8293], ["La", 0.0851, 0.9429, 0.1302], ["Ti", 0.314, 0.8135, 0.0114], ["La", 0.5789, 0.6452, 0.5605], ["La", 0.5865, 0.9433, 0.455], ["O", 0.6324, 0.5285, 0.7365], ["O", 0.4279, 0.1446, 0.0857], ["La", 0.8245, 0.5102, 0.037], ["La", 0.2979, 0.1357, 0.9338], ["O", 0.2183, 0.333, 0.9569], ["La", 0.2963, 0.8435, 0.7277], ["O", 0.7793, 0.952, 0.4701], ["O", 0.634, 0.1477, 0.6228], ["O", 0.8072, 0.0692, 0.7968], ["O", 0.4228, 0.312, 0.3232], ["La", 0.1007, 0.9732, 0.4717], ["O", 0.9269, 0.5488, 0.8531], ["O", 0.4268, 0.4821, 0.191], ["La", 0.333, 0.1626, 0.6112], ["La", 0.5705, 0.326, 0.7915], ["O", 0.6859, 0.9041, 0.9627], ["O", 0.2082, 0.3481, 0.2631], ["Ti", 0.8407, 0.8862, 0.9723], ["O", 0.2834, 0.67, 0.8863], ["La", 0.5827, 0.6299, 0.209], ["La", 0.2986, 0.5269, 0.0414], ["O", 0.6907, 0.4462, 0.1852], ["La", 0.0611, 0.2964, 0.1036], ["O", 0.2101, 0.3181, 0.6683], ["O", 0.428, 0.8704, 0.9102], ["La", 0.5293, 0.6632, 0.8862], ["O", 0.2496, 0.8254, 0.5056], ["O", 0.4436, 0.4686, 0.8918], ["O", 0.0996, 0.8003, 0.7041], ["O", 0.9926, 0.7903, 0.4274], ["La", 0.0326, 0.0113, 0.814], ["La", 0.3055, 0.1323, 0.2724], ["O", 0.4394, 0.0787, 0.4272], ["O", 0.1258, 0.5521, 0.7035], ["O", 0.0412, 0.4997, 0.0677], ["O", 0.2444, 0.5982, 0.2875], ["O", 0.6313, 0.1489, 0.2314], ["La", 0.828, 0.1603, 0.6], ["O", 0.3601, 0.9213, 0.1458], ["La", 0.3248, 0.4917, 0.6978], ["La", 0.5509, 0.303, 0.1371], ["O", 0.9522, 0.3367, 0.6173], ["O", 0.9623, 0.3036, 0.2938], ["O", 0.9681, 0.0148, 0.6236], ["O", 0.1938, 0.9009, 0.9348], ["O", 0.8541, 0.2881, 0.0633], ["O", 0.1897, 0.7444, 0.1022], ["La", 0.5727, 0.2742, 0.4524], ["La", 0.6144, 0.0192, 0.7964], ["O", 0.9894, 0.2112, 0.8823], ["O", 0.8477, 0.6224, 0.237], ["La", 0.8201, 0.4952, 0.6909], ["La", 0.1315, 0.6582, 0.5285], ["La", 0.8321, 0.1627, 0.2402], ["La", 0.0714, 0.6938, 0.8676], ["O", 0.5081, 0.7456, 0.3967], ["La", 0.8506, 0.8328, 0.6096], ["O", 0.4195, 0.6736, 0.6805], ["O", 0.168, 0.1207, 0.1004], ["O", 0.7703, 0.26, 0.4321], ["La", 0.5486, 0.9727, 0.112], ["O", 0.6249, 0.4755, 0.4353], ["O", 0.2764, 0.4805, 0.4806], ["La", 0.8385, 0.8385, 0.2878], ["O", 0.4483, 0.1418, 0.7955], ["O", 0.6382, 0.8558, 0.6378], ["O", 0.7848, 0.3277, 0.8146], ["O", 0.9078, 0.0261, 0.0221], ["O", 0.1964, 0.9447, 0.2974], ["La", 0.0527, 0.6321, 0.2343], ["O", 0.9524, 0.0048, 0.2886], ["O", 0.22, 0.0433, 0.7306], ["La", 0.8159, 0.4713, 0.3671], ["O", 0.192, 0.1612, 0.4482], ["O", 0.9187, 0.7958, 0.0736], ["Ti", 0.3199, 0.4436, 0.3217], ["O", 0.4294, 0.6991, 0.0813], ["O", 0.4525, 0.3336, 0.6251], ["La", 0.0687, 0.3678, 0.8001], ["O", 0.6665, 0.6264, 0.0233]]}, "run_times": ["r²SCAN and HSE06 on the channel's crystal in our DFT code (8 atoms): 40 s on 16 vCPUs (AMD EPYC).", "melt, quench and vibrations of the glass with PET-MAD, 6 runs (92 atoms): 1,781 to 1,910 s each on 4 vCPUs (AMD EPYC).", "r²SCAN relaxation of the glass in our DFT code, 6 runs (92 atoms): 167 to 620 s each on 16 vCPUs (AMD EPYC).", "levels of the glass in our DFT code, once with HSE06 and twice with dielectric-dependent PBE0, 6 runs (92 atoms): 241 to 458 s each on 16 vCPUs (AMD EPYC, Intel Xeon).", "melt and quench of the insulator on the channel with PET-MAD, 10 runs (211 atoms): 438 to 1,113 s each on 16 vCPUs (AMD EPYC, Intel Xeon).", "r²SCAN relaxation of the stack in our DFT code, 10 runs (211 atoms): 295 to 968 s each on 16 vCPUs (Intel Xeon)."]}